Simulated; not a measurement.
{"formula": "NiRhSn2", "space_group": "Pnnm", "property": "orbital make-up of the electronic states", "method": {"name": "r²SCAN, with Löwdin's projections of the states", "program": "our DFT code", "known_error": "In our tests on 61 crystals, our DFT code and VASP agreed within 0.05 eV on a centre and 1 point on a share nine times in ten, but another choice of orbitals often changes a share by 10 to 60% of itself, and typically moves a centre by 0.1 eV, or by 0.3 for an early metal's d and 0.7 for a metal's p."}, "notes": ["Our DFT code projects the states on free atoms' orbitals, made orthogonal by Löwdin's method, and our own script averages over energy, so counts and shares are approximate.", "A shell's centre is the mean energy of the middle 80% of its filled states, over all its element's atoms, and its marks are the means around their 10% and 90% points. Its count includes its share of the bonds, so a formally empty shell has one too.", "Energies are from the Fermi level, and states are counted down to −12 eV, or −17 for Sn 5s and Sn 5p. A shell may have gaps between its marks, so its centre is a mean and needn't be a level. Weight in a distant band can pull a mark far out, and the centre too.", "Densities of states are of both spins, and are converged to about 5%, except beside narrow peaks and in dips. Those at the Fermi level are averaged over about 0.1 eV, so beside a steep edge they take in its tail.", "The rest of the states lies in shells that aren't named, such as most elements' outer s, or in no orbital, as between the atoms. Most metals' empty p shells aren't projected on, so their neighbours' counts and shares take in part of that weight.", "These states are calculated without spin–orbit coupling, which would split Sn 5p."], "values": {"filled_shells": {"Ni 3d": {"electrons_per_atom": 8.9, "centre_eV": -1.77, "lower_mark_eV": -3.2, "upper_mark_eV": -0.9}, "Rh 4d": {"electrons_per_atom": 8.5, "centre_eV": -2.62, "lower_mark_eV": -4.6, "upper_mark_eV": -1.1}, "Sn 5s": {"electrons_per_atom": 1.5, "centre_eV": -7.48, "lower_mark_eV": -9.5, "upper_mark_eV": -3.0}, "Sn 5p": {"electrons_per_atom": 2.5, "centre_eV": -3.24, "lower_mark_eV": -6.7, "upper_mark_eV": -0.8}}, "states_at_the_fermi_level_per_eV_per_atom": 0.44, "mean_states_per_eV_per_atom_in_ranges_from_the_fermi_level": {"−1.5 to 0 eV": 0.97, "−0.3 to 0 eV": 0.45, "0 to 0.3 eV": 0.45, "0 to 1.5 eV": 0.4}, "shares_at_the_fermi_level_percent": {"Sn 5p": 41, "Ni 3d": 27, "Rh 4d": 21, "Sn 5s": 6, "the rest": 6}, "states_at_the_fermi_level_per_eV_per_atom_of_its_element": {"Ni 3d": 0.47, "Rh 4d": 0.36, "Sn 5s": 0.052, "Sn 5p": 0.36}}, "structure": {"cell": {"a": 5.34, "b": 6.941, "c": 3.927}, "sites": [["Ni", "2a", 0, 0, 0], ["Rh", "2d", 0, 0.5, 0.5], ["Sn", "4g", 0.2556, 0.3313, 0]], "relaxed_in": "r²SCAN", "starting_structure": "a calculated one from the Alexandria database"}, "ground_state": {"method": "r²SCAN", "program": "our DFT code", "energy_above_hull_meV_per_atom": 20, "magnetic_order": "none"}, "notes_on_the_results": {"notes": ["Within 1.5 eV of the Fermi level the density of states, per eV and atom and averaged over about 0.1 eV, is highest (2.54) at the lower end of that range. Within 1.5 eV of the Fermi level it is lowest (0.28) at the upper end of that range."]}, "run_times": {"this_property": ["Our DFT code, r²SCAN single point with density of states (8 atoms, 315 k-points, 2,040-point k-mesh for the density of states): 18 s on 16 vCPUs (AMD EPYC)."]}}